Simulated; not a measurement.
{"formula": "BaCuIn2", "space_group": "Cmcm", "property": "vacancy", "of": {"defect": "Ba vacancy", "charge": 0}, "method": {"name": "r²SCAN supercell, relaxed in a fixed cell", "program": "dft", "known_error": "In 25 pure metals the vacancy's energy was 0.3 eV from the measured one on average and up to 1.1 eV off; no alloy or metallic compound was checked, and of magnetic compounds only two oxides, whose O vacancies were 0.3 and 0.9 eV too high."}, "notes": ["It is in a supercell of 48 atoms that repeats every 12.0 Å.", "In the compound the chemical potential of Ba is at most its element's, and wherever it is lower, the vacancy costs less by as much."], "structure": {"cell": {"a": 4.4, "b": 12.627, "c": 7.842}, "sites": [["Ba", "4c", 0, 0.0416, 0.25], ["Cu", "4c", 0, 0.7655, 0.25], ["In", "8f", 0, 0.327, 0.0594]], "relaxed_in": "r²SCAN", "starting_structure": "a calculated one from the Alexandria database"}, "values": {"formation_energy_with_its_atom_put_in_its_element_eV": 2.59, "the_same_with_no_atom_moved_eV": 2.76, "element_as": "bcc Ba (space group Im-3m)", "change_of_net_moment_muB": 0.0}, "ground_state": {"method": "r²SCAN", "program": "dft", "energy_above_hull_meV_per_atom": 91, "magnetic_order": "none"}, "notes_on_the_results": {"notes": ["Relaxing moves the nearest atoms: 3 Cu by 0.03 Å outwards on average; 10 In by between 0.10 Å inwards and 0.05 Å outwards; 2 Ba by 0.30 Å inwards.", "A learned potential (PET-OMat) gave DFT its first guess, and found no other low minimum by pushing the atoms around this vacancy. From the undistorted crystal, DFT reached the same energy."]}, "run_times": {"this_property": ["The learned potential PET-OMat, relaxations of a supercell with a vacancy (47 atoms, 1 defect position): 35 s on 16 vCPUs (Intel Xeon).", "r²SCAN relaxation in a fixed cell, 3 runs (16 k-points, 4 steps): from 26 s to 36 s (both of those: 47 atoms) on 16 vCPUs (AMD EPYC), summing to 89 s.", "r²SCAN single point, 7 runs: from 9 s (8 atoms, 750 k-points) to 3.3 min (47 atoms, 5×5×5 k-mesh) on 16 vCPUs, summing to 6.9 min.", "r²SCAN single point (8 atoms, 96 k-points): 11 s on 4 vCPUs (Intel Xeon).", "Together these used 2.4 vCPU-hours.", "Its runs, timed or not, include those on the perfect crystal, but not any shared ones behind its element's energy."]}}